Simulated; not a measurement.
{"formula": "Cu3Au", "space_group": "Pm-3m", "property": "the elastic constants, and the bulk, shear and Young's moduli", "method": {"name": "small strains, starting from the crystal as relaxed in MS2", "program": "VASP 6.6.1", "run_in": "MS2", "as_run": ["VASP strained the relaxed crystal, in MS2."], "in_general": "The cell is strained slightly along each independent direction, its atoms are relaxed, and the elastic constants are read from the stresses, in the ground state's own method and magnetic order. The moduli are Hill's means for a dense polycrystal at 0 K. They say how a perfect crystal gives at first, and nothing of when it yields or breaks. Our DFT code, VASP or ABINIT gives the forces and stresses, and our own scripts fit the constants to them. Outside our DFT code they also relax the atoms, and they correct VASP's stress for its cutoff.", "caveats": ["It also exists as a random alloy. This is the ordered form, which has the same cubic axes."]}, "notes": ["VASP strained the relaxed crystal, in MS2."], "values": {"bulk_modulus_in_GPa": 170, "shear_modulus_in_GPa": 58, "Young's_modulus_in_GPa": 157}, "structure": {"cell": {"a": 3.71}, "sites": [["Cu", "3c", 0, 0.5, 0.5], ["Au", "1a", 0, 0, 0]], "relaxed_in": "MS2", "starting_structure": "a measured one from the Crystallography Open Database"}, "notes_on_the_results": {"notes": ["Elastic constants in GPa (atoms relaxed under strains of about 2%): C₁₁ = 215, C₁₂ = 148, C₄₄ = 84.3.", "A polycrystal, by Hill's mean: bulk modulus 170 GPa, shear modulus 58.4 GPa, Young's modulus 157 GPa, Poisson's ratio 0.35."]}, "run_times": {"this_calculation": ["The learned potential PET-OMat, finite-difference Hessian to precondition DFT's relaxation, 2 runs (4 atoms): 1 s each on 4 vCPUs (Intel Xeon).", "VASP, MS2 relaxation in a fixed cell for the elastic constants, 2 runs (4 atoms, 20×20×20 k-mesh, 1 step): 5.3 to 6.4 min each on 32 vCPUs.", "Together these used 6.3 vCPU-hours."]}}